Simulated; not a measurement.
{"formula": "Sc3Fe", "space_group": "Immm", "property": "Bader charges", "method": {"name": "r²SCAN, with Bader's analysis of the density", "program": "our DFT code", "known_error": "In our tests on over 100 crystals, our DFT code's and VASP's mean charges of an element differed by 0.01 e in the median, and by about 0.3 e at most, in perchlorates, where our DFT code's match a calculation with all the electrons."}, "notes": ["Sites are numbered by element in the order of the structure's list, and are given only where an element's atoms differ by 0.05 e or more.", "A Bader charge is not an oxidation state: in a salt it's usually smaller, and in an alloy it also counts how the atoms share the space.", "Our own script averages the atoms' charges, and gives any maximum of the density on a bond between two like atoms of a non-metal or metalloid to those atoms.", "Electrons between the atoms, as in an electride, count as an atom's unless the density has a maximum there.", "The remaining notes are on the crystal's structure and ground state.", "r²SCAN puts the magnetic metals Cr, Fe and Co too low in energy beside many of their compounds, so one that has been made can seem unstable, most of all where that element is among its competing phases.", "r²SCAN can give a metal moments that are too large, or that the real one lacks, and can choose the wrong order."], "caution": "The crystal's structure or ground state is in some doubt; see the notes after the results.", "structure": {"cell": {"a": 3.286, "b": 5.006, "c": 9.978}, "sites": [["Sc", "2a", 0, 0, 0], ["Sc", "4j", 0.5, 0, 0.2963], ["Fe", "2c", 0.5, 0.5, 0]], "relaxed_in": "r²SCAN", "starting_structure": "a calculated one from the Alexandria database"}, "values": {"mean_charges_e": {"Sc": 0.92, "Fe": -2.75}, "charges_of_unlike_sites_e": {"Sc1": 1.15, "Sc2": 0.8}, "mean_basin_volumes_Å3": {"Sc": 16.3, "Fe": 33.3}}, "ground_state": {"method": "r²SCAN", "program": "our DFT code", "energy_above_hull_meV_per_atom": 123, "magnetic_order": "antiferromagnetic"}, "notes_on_the_results": {"notes": ["The remaining notes are on the crystal's structure and ground state.", "Another structure of this formula, one built by analogy in space group Pnma, lies 27 meV per atom below the crystal.", "In its magnetic order, a distortion strains the crystal by up to 0.7% and shifts atoms by up to 0.02 Å, which is averaged out in the structure that is given."]}, "run_times": {"this_property": ["Our DFT code, r²SCAN single point with Bader charges (8 atoms, 525 k-points, spin-polarised): 32 s on 16 vCPUs (AMD EPYC)."]}}